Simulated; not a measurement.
{"formula": "NaCaAlF6", "space_group": "P321", "property": "dielectric response", "method": {"name": "r²SCAN perturbation theory, at 0 K", "program": "dft", "known_error": "In our tests against measurements, in r²SCAN, electronic permittivities of main-group and closed-shell compounds were typically 4% too high (65 crystals), and static ones under 20 were 4% off (85, mostly measured at room temperature)."}, "notes": ["The indices and the reflectance, at normal incidence, hold well below the gap and above the vibrations, and the polarisability is by Clausius and Mossotti's relation. A single permittivity is a mean over directions, and the single index and the reflectance follow from the mean electronic permittivity. The principal indices are listed lowest first, and the birefringence is their spread.", "Tensors have x along a and y in the plane of a and b, and a Born tensor is that of the atom at its site's listed position, with a row for each direction of the field. An element's sites are numbered in the structure's order.", "The listed frequencies are harmonic, at Γ and transverse, with each degenerate set given once. Stability away from Γ wasn't calculated.", "The static permittivity is for a cell that keeps its shape, so it leaves out any part from a piezoelectric strain.", "The remaining notes are on the crystal's structure and ground state.", "The gap of a halide in r²SCAN is typically 25 to 35% too narrow, by our tests."], "values": {"static_permittivity": 5.84, "electronic_permittivity": 1.91, "ionic_permittivity": 3.93, "refractive_index": 1.38, "principal_refractive_indices": [1.382, 1.383, 1.383], "birefringence": 0.001, "reflectance_below_the_gap": 0.026, "electronic_polarisability_Å3_per_formula_unit": 6.45, "static_permittivity_tensor": [[5.53, 0, 0], [0, 5.53, 0], [0, 0, 6.47]], "electronic_permittivity_tensor": [[1.91, 0, 0], [0, 1.91, 0], [0, 0, 1.91]], "born_charges_e": [{"site": "Na", "mean": 1.05, "tensor": [[1.06, 0, 0], [0, 1.06, -0.01], [0, -0.01, 1.02]]}, {"site": "Ca", "mean": 2.31, "tensor": [[2.29, 0, 0], [0, 2.3, -0.02], [0, -0.05, 2.33]]}, {"site": "Al1", "mean": 2.72, "tensor": [[2.85, 0, 0], [0, 2.85, 0], [0, 0, 2.47]]}, {"site": "Al2", "mean": 2.83, "tensor": [[2.79, 0.02, 0], [-0.02, 2.79, 0], [0, 0, 2.91]]}, {"site": "F1", "mean": -1.0, "tensor": [[-0.98, 0.17, 0.16], [0.2, -1.12, 0], [0.15, 0.02, -0.92]]}, {"site": "F2", "mean": -1.04, "tensor": [[-1.15, -0.08, 0.34], [-0.05, -0.89, 0.02], [0.32, 0.04, -1.07]]}, {"site": "F3", "mean": -1.03, "tensor": [[-1.15, 0.01, -0.33], [0.01, -0.88, -0.03], [-0.33, -0.02, -1.07]]}], "infrared_active_frequencies_cm-1": [62, 86, 96, 98, 112, 128, 139, 150, 170, 196, 201, 207, 223, 229, 232, 246, 272, 276, 283, 291, 292, 305, 320, 335, 346, 352, 376, 392, 394, 398, 403, 431, 444, 467, 556, 571, 572, 578, 616, 635], "permittivity_that_each_adds": [0.01, 0.16, 0.88, 0.22, 0.22, 0.0, 0.08, 0.01, 0.0, 0.0, 0.17, 0.01, 0.25, 0.0, 0.2, 0.03, 0.0, 0.09, 0.14, 0.02, 0.43, 0.18, 0.01, 0.0, 0.0, 0.0, 0.06, 0.0, 0.0, 0.01, 0.02, 0.1, 0.01, 0.05, 0.1, 0.35, 0.11, 0.01, 0.0, 0.0], "other_optical_frequencies_cm-1": [58, 139, 212, 246, 255, 276, 355, 374, 416, 551, 558, 568], "highest_polar_longitudinal_frequency_cm-1": 675}, "structure": {"cell": {"a": 8.913, "c": 5.055}, "sites": [["Na", "3e", 0.2877, 0, 0], ["Ca", "3f", 0.6284, 0, 0.5], ["Al", "1b", 0, 0, 0.5], ["Al", "2d", "1/3", "2/3", -0.0004], ["F", "6g", 0.0852, 0.8913, 0.2992], ["F", "6g", 0.1428, 0.5542, 0.2076], ["F", "6g", 0.2248, 0.7492, 0.7919]], "relaxed_in": "r²SCAN", "starting_structure": "a measured one from the Crystallography Open Database"}, "ground_state": {"method": "r²SCAN", "program": "dft", "energy_above_hull_meV_per_atom": 0, "magnetic_order": "none"}, "notes_on_the_results": {"notes": ["Of the 3.93 that the ions add to the mean permittivity, 0.88 comes from the vibration at 96 cm⁻¹ (kinetic energy 75% F, 13% Ca and 10% Na), 0.43 from that at 292 cm⁻¹ (64% F, 18% Ca and 15% Na) and 0.35 from that at 571 cm⁻¹ (57% Al and 43% F). The lowest vibration that adds 0.1 or more is at 86 cm⁻¹ (79% F), and adds 0.16. The polar vibrations' mean frequency, weighted by what each adds and taken over inverse squares, is 143 cm⁻¹.", "The lowest optical vibration's kinetic energy is 91% F, and the highest one's 60% Al and 39% F."]}, "run_times": {"this_property": ["r²SCAN DFPT Γ-point phonons, permittivity and Born charges with their ground state (27 atoms, 36 k-points, further k-points of its own for the field's response): 2.9 min on 4 vCPUs (Intel Xeon 6975P-C)."]}}